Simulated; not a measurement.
{"formula": "HfCr5P3", "space_group": "P2_1/m", "property": "plasma frequency and Fermi velocity", "method": {"name": "r²SCAN", "program": "The DFT code and BoltzTraP2 26.3.1", "known_error": "In our tests on 28 metals, its plasma frequencies missed the measured ones by 13% in the median and were mostly too high, most of all in the magnets Fe and FeSn, at 1.7 and 2.6 times the measured."}, "notes": ["BoltzTraP2 interpolated the bands from 627 irreducible k-points. The sums over the Fermi surface are at 300 K, without spin–orbit coupling. The plasma frequency is Drude's, unscreened. All electrons are taken to have one mean free path λ, which isn't calculated. Correlations that make electrons heavier are left out.", "These are the figures of the magnetic order that is given, and can change much with that order.", "The remaining notes are on the crystal's structure and ground state.", "r²SCAN puts the magnetic metals Cr, Fe and Co too low in energy beside many of their compounds, so one that has been made can seem unstable, most of all where that element is among its competing phases.", "r²SCAN can give a metal moments that are too large, or that the real one lacks, and can choose the wrong order.", "r²SCAN's large moments on Cr made several metals' volumes over 5% too large in our tests."], "caution": "The crystal's structure or ground state is in some doubt; see the notes after the results.", "values": {"plasma_frequency_eV": 1.68, "rms_fermi_velocity_1e5_m_per_s": 1.53, "resistivity_times_mean_free_path_1e-16_ohm_m2": 29.1, "lowest_plasma_frequency_eV": 1.11, "highest_plasma_frequency_eV": 1.92, "resistivity_times_mean_free_path_along_best_axis_1e-16_ohm_m2": 23.4, "resistivity_times_mean_free_path_along_worst_axis_1e-16_ohm_m2": 55.4}, "structure": {"cell": {"a": 7.163, "b": 3.618, "c": 9.405, "beta": 100.79}, "sites": [["Hf", "2e", 0.1931, 0.25, 0.2783], ["Cr", "2e", 0.0824, 0.25, 0.5836], ["Cr", "2e", 0.3753, 0.25, 0.0053], ["Cr", "2e", 0.4584, 0.25, 0.5812], ["Cr", "2e", 0.6863, 0.25, 0.2273], ["Cr", "2e", 0.8724, 0.25, 0.9943], ["P", "2e", 0.0893, 0.25, 0.8318], ["P", "2e", 0.5731, 0.25, 0.8279], ["P", "2e", 0.7499, 0.25, 0.4963]], "relaxed_in": "r²SCAN", "starting_structure": "a guess, made by putting other elements into another crystal's structure, and relaxing or resizing it with learned potentials"}, "ground_state": {"method": "r²SCAN", "program": "dft", "energy_above_hull_meV_per_atom": 20, "magnetic_order": "antiferromagnetic", "kind_of_order_is_decided_in_this_method": false}, "notes_on_the_results": {"notes": ["The plasma frequency is 1.92 eV at 5° from the normal to the bc plane, 1.89 along b and 1.11 at 5° from c, with a root mean square of 1.68. On their own k-mesh, these sums have 0.62 states per eV and atom at the Fermi level.", "The resistivity times λ is 23.4 × 10⁻¹⁶ Ω m² along b, 23.5 at 5° from the normal to the bc plane and 55.4 at 5° from c, with a harmonic mean of 29.1.", "The remaining notes are on the crystal's structure and ground state.", "The magnetic order is undecided, since the lowest states are too close to rank with confidence."]}, "run_times": {"this_property": ["r²SCAN single point with band energies, 6 runs (18 atoms, 360 k-points, spin-polarised): from 70 s (bands at 95 k-points) to 3.0 min (bands at 320 k-points) on 16 vCPUs (AMD EPYC), summing to 13 min.", "BoltzTraP2, band interpolation and Boltzmann transport, 3 runs (18 atoms, 16 bands): from 5 s (95 irreducible k-points) to 5 s (627 irreducible k-points) on 4 vCPUs (AMD EPYC), summing to 15 s.", "Together these used 3.5 vCPU-hours."]}}